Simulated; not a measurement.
{"formula": "NaNdS2", "space_group": "R-3m", "property": "Seebeck coefficient against doping and temperature", "of": {"carriers": "electrons"}, "method": {"name": "Boltzmann equation at a constant relaxation time, on r²SCAN's bands with spin–orbit coupling", "program": "VASP 6.6.1 and BoltzTraP2 26.3.1", "known_error": "In our only tests with gaps over 1 eV in r²SCAN, on three oxides and TiCoSb, whose gaps reach 2.2 eV, it fell short of all 14 measured coefficients, typically by a third."}, "notes": ["The bands are VASP's, with its own PAW files, since our DFT code can't give spin–orbit coupling with the PAW files that we made to hold 4f in the core. So their gap without the coupling can differ from the ground state's.", "BoltzTraP2 interpolated the bands from 264 k-points that symmetry leaves distinct, and misses further points near the edges by about 1 meV.", "Each mass is that of one parabolic band with as many electrons and the same conductivity or Seebeck coefficient.", "The values without an axis are for grains of all orientations side by side.", "While one sign of carrier conducts, the coefficient depends on how the relaxation time changes with energy, and not on its length. The second set of values has scattering in proportion to the density of states, which in doped crystals missed measurements by more, nearly always falling short, and sometimes had the wrong sign.", "The highest power factor is sought among the dopings of 10¹⁷ to 10²¹ per cm³ that give the coefficient the carriers' own sign, and leave the Fermi level within 0.5 eV of the gap.", "Doping only moves the Fermi level in the static crystal's bands, which is crude at 10²¹ per cm³. Phonon drag and polarons are left out, and whether the crystal can be so doped or so heated isn't calculated.", "The remaining notes are on the crystal's structure and ground state.", "Nd is calculated as trivalent, with its 4f electrons held in the core, so their moment and levels are left out. Its PAW file is pslibrary's, regenerated with an added f projector that was set by agreement with VASP.", "The gap in r²SCAN is usually too narrow, but the 4f levels that are left out, above all Pr's and Tb's, can really lie inside a wide gap, and make the real one narrower still."], "caution": "The crystal's structure or ground state is in some doubt; see the notes after the results.", "values": {"net_doping_per_cm3": [1e+18, 1e+19, 1e+20, 1e+21], "seebeck_coefficient_microvolt_per_K": {"300 K": [-531, -334, -152, -42], "600 K": [-622, -425, -233, -82], "900 K": [-678, -480, -285, -118]}, "seebeck_coefficient_with_scattering_by_density_of_states_microvolt_per_K": {"300 K": [-480, -285, -113, -22], "600 K": [-571, -373, -185, -45], "900 K": [-622, -425, -231, -70]}, "seebeck_coefficient_by_axis_microvolt_per_K": {"a": {"300 K": [-532, -335, -153, -44], "600 K": [-624, -427, -235, -86], "900 K": [-682, -484, -289, -124]}, "c": {"300 K": [-529, -332, -150, -37], "600 K": [-617, -419, -227, -71], "900 K": [-666, -468, -273, -97]}}, "conductivity_over_relaxation_time_1e18_per_ohm_m_s": {"300 K": [0.051, 0.51, 5.0, 45], "600 K": [0.049, 0.49, 4.8, 44], "900 K": [0.047, 0.47, 4.6, 43]}, "conductivity_over_relaxation_time_by_axis_1e18_per_ohm_m_s": {"a": {"300 K": [0.056, 0.56, 5.5, 50], "600 K": [0.054, 0.54, 5.4, 50], "900 K": [0.052, 0.52, 5.2, 49]}, "c": {"300 K": [0.042, 0.41, 4.0, 33], "600 K": [0.039, 0.39, 3.8, 32], "900 K": [0.036, 0.35, 3.5, 29]}}, "fermi_level_above_the_conduction_band_bottom_eV": {"300 K": [-0.09, -0.03, 0.05, 0.25], "600 K": [-0.24, -0.12, 0.01, 0.24], "900 K": [-0.42, -0.24, -0.05, 0.22]}, "conductivity_mass_in_electron_masses": {"300 K": [0.55, 0.55, 0.56, 0.63], "600 K": [0.57, 0.58, 0.58, 0.64], "900 K": [0.6, 0.6, 0.61, 0.66]}, "seebeck_mass_in_electron_masses": {"300 K": [1.3, 1.3, 1.3, 1.4], "600 K": [1.4, 1.4, 1.4, 1.4], "900 K": [1.4, 1.4, 1.4, 1.5]}, "highest_power_factor_over_relaxation_time_1e10_W_per_m_K2_s": {"300 K": 12, "600 K": 33, "900 K": 59}, "doping_at_that_power_factor_per_cm3": {"300 K": 1e+20, "600 K": 4e+20, "900 K": 8e+20}, "seebeck_coefficient_at_that_power_factor_microvolt_per_K": {"300 K": -132, "600 K": -132, "900 K": -134}, "gap_of_these_bands_eV": 2.51}, "structure": {"cell": {"a": 4.123, "c": 19.941}, "sites": [["Na", "3a", 0, 0, 0], ["Nd", "3b", 0, 0, 0.5], ["S", "6c", 0, 0, 0.2452]], "relaxed_in": "r²SCAN", "starting_structure": "a calculated one from the Materials Project"}, "ground_state": {"method": "r²SCAN", "program": "our DFT code", "energy_above_hull_meV_per_atom": 0, "magnetic_order_without_4f_moments": "none"}, "notes_on_the_results": {"notes": ["The bands have a gap of 2.51 eV, against a gap of 2.55 eV without spin–orbit coupling. The 4f electrons of Nd are held in the core. That leaves out their moments, which would scatter the carriers, and their levels, which may lie in the gap and trap them.", "Within 0.3 eV of their bottom, the conduction bands have minima at the zone-boundary point k = (0, 0.5, 1) (3 valleys). Here k is in the reciprocal axes of the conventional cell. Valleys with a barrier of under 15 meV between them count as one.", "The remaining notes are on the crystal's structure and ground state.", "Only estimates put some other structures of this formula higher, so one may still be lower. They rest partly on a stored DFT result in VASP's r²SCAN, shifted by a fit to the scale of our DFT code's r²SCAN, and partly on a structure that a learned potential relaxed, and DFT didn't."]}, "run_times": {"this_property": ["VASP, r²SCAN single point, 2 runs (4 atoms): 29 s (49 k-points, light settings) and 57 s (196 k-points) on 4 vCPUs (AMD EPYC).", "VASP, r²SCAN single point with band energies (4 atoms, 108 k-points, bands at 100 k-points): 1.8 min on 4 vCPUs (Intel Xeon).", "VASP, r²SCAN+SOC single point with band energies, 3 runs (4 atoms, 108 k-points): from 4.3 min (bands at 58 k-points) to 7.3 min (bands at 172 k-points) on 16 vCPUs (AMD EPYC), summing to 16 min.", "BoltzTraP2, band interpolation and Boltzmann transport (4 atoms, 4 bands, 264 irreducible k-points): 5 s on 4 vCPUs (AMD EPYC).", "BoltzTraP2, band interpolation and search for valleys (4 atoms, 4 bands, 264 irreducible k-points): 4 s on 4 vCPUs (AMD EPYC).", "Together these used 4.6 vCPU-hours."]}}